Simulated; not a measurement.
{"formula": "Fe6NiP4", "space_group": "P-6m2", "property": "magnetocrystalline anisotropy and orbital moments", "method": {"name": "r²SCAN with spin–orbit coupling, in the projected form, by second variation, summed by tetrahedra, without the spins' canting", "program": "dft", "known_error": "On 20 ferromagnetic metals in our tests, given their measured structures and orders, it had the measured easy direction for 16 and the anisotropy constant within a factor of two for 10, but another order can reverse its sign. r²SCAN has no unique form for spins that can tilt. On 60 random magnets with small cells, in the DFT code but with smearing, older PAW data and coarser k-meshes, the spin–orbit part in its multicollinear form, which we trust less, differed from the projected form's by a median of 21%, and had the other sign for 6."}, "notes": ["The anisotropy is for 0 K, and includes the dipolar energy. We haven't tested the orbital moments against measurements.", "The remaining notes are on the crystal's structure and ground state.", "r²SCAN puts the magnetic metals Cr, Fe and Co too low in energy beside many of their compounds, so one that has been made can seem unstable, most of all where that element is among its competing phases.", "r²SCAN can give a metal moments that are too large, or that the real one lacks, and can choose the wrong order."], "caution": "The crystal's structure or ground state is in some doubt; see the notes after the results.", "values": {"anisotropy_constant_MJ_per_m3": 0.21, "anisotropy_energy_meV_per_magnetic_atom": 0.027, "easy_axis": "c", "hard_axis": "a", "direction_is_clear_of_the_k_point_error": true, "orbital_moments_μB": {"spins along c": {"Fe1": 0.05, "Fe2": 0.019, "Ni": 0.006}, "spins along [120]": {"Fe1": 0.047, "Fe2": 0.027, "Ni": 0.02}}}, "structure": {"cell": {"a": 6.764, "c": 3.165}, "sites": [["Fe", "3j", 0.5385, 0.4615, 0], ["Fe", "3k", 0.1972, 0.8028, 0.5], ["Ni", "1a", 0, 0, 0], ["P", "1c", "1/3", "2/3", 0], ["P", "3k", 0.8312, 0.1688, 0.5]], "relaxed_in": "r²SCAN", "starting_structure": "a calculated one from the Alexandria database"}, "ground_state": {"method": "r²SCAN", "program": "dft", "energy_above_hull_meV_per_atom": 107, "magnetic_order": "antiferromagnetic", "kind_of_order_is_decided_in_this_method": false}, "notes_on_the_results": {"notes": ["In the calculated order, spins are parallel out to 2.60 Å, and opposed in 1/3 of the Fe1–Fe2 pairs at 2.64 Å and in none of the Fe2–Fe2 pairs at 2.76 Å. An element's sites are numbered as they come in the structure. The real crystal's pattern can be another.", "Spin–orbit coupling is added to the collinear state by second variation. In r²SCAN the spin moments within atomic spheres are Fe1 ±2.36 and ±2.25; Fe2 ±1.73 and ±0.99; Ni ±0.12; P1 ±0.05; P2 ±0.05 μB.", "The easiest direction is c. Spins along [120] cost 0.0267 meV per magnetic atom more, and along a, the hardest, 0.0419. The barrier between the first two is K = 0.205 MJ/m³, to within about 0.023 from the k-points and how they are summed. The order has less symmetry than the crystal, and this is for the domain whose spins are reversed by the shortest step along [110] and kept by that along a.", "In meV per magnetic atom, the energy along [120] less that along c is made of −0.012 from spin–orbit coupling in second variation with smearing, −0.006 from removing the smearing and +0.045 from the dipolar fields between the atoms (without a sample's shape). Half the change in each element's spin–orbit energy is Fe −0.022, Ni +0.007, P +0.003. That splits what two elements cause together equally between them, and would add up to the first part if second order were exact.", "Orbital moments are means over a site's atoms, projected on orthogonalised (Löwdin) atomic orbitals, in second variation, and positive where parallel to the atom's spin.", "The dipolar part is summed over the spin density of the run without spin–orbit coupling. It leaves out each atom's field on itself, taking an atom to be all the points that lie nearest to it. With touching spheres as the atoms, it would be +0.046 meV per magnetic atom, in place of +0.045.", "In its projected form, r²SCAN sees the spin density only along the direction that is being tested, so a tilt of the spins away from that direction has no exchange field. Symmetry lets the spins cant when they lie along some of these directions. The projected form leaves out the energy of that canting, which can exceed the whole anisotropy, and reverse its sign.", "The finest k-mesh has 1,152 points. The directions' energies are summed on it by tetrahedra, which have no smearing but converge more slowly with the k-mesh. The density, the spin and orbital moments and the elements' shares have a Gaussian smearing of 0.1 eV. The PAW data and the cutoff, of 561 eV, are the defaults of the DFT code.", "The remaining notes are on the crystal's structure and ground state.", "The magnetic order is undecided, since the lowest states are too close to rank with confidence.", "In its magnetic order, a distortion strains the crystal by up to 0.6% and shifts atoms by up to 0.07 Å, which is averaged out in the structure that is given."]}, "run_times": {"this_property": ["r²SCAN single point (22 atoms, 144 k-points, spin-polarised): 3.1 min on 8 vCPUs (Intel Xeon).", "NumPy and SciPy, dipolar sum over the spin density: 18 s on 8 vCPUs (Intel Xeon).", "r²SCAN single point with force-theorem magnetic anisotropy, continued from the converged state (22 atoms, 144 k-points, 1,152-point k-mesh for the non-self-consistent bands, spin-polarised): 18 min on 8 vCPUs (Intel Xeon).", "Together these used 2.9 vCPU-hours."]}}